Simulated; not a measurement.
{"formula": "Ni3Rh2", "space_group": "Immm", "property": "magnetic moments under pressure", "method": {"name": "r²SCAN, from cells of slightly less and more volume with the shape and atoms relaxed, at 0 K", "program": "dft", "known_error": "In our tests of r²SCAN on three strongly magnetic metals, the net moment's fall with pressure was within 12% of the measured one in two of them, but three times too small in YFe₂, and in 29 crystals whose d ln m/d ln V was 1 or more, another meta-GGA found no magnetic order in half, and typically differed by a factor of two in the rest."}, "notes": ["The remaining notes are on the crystal's structure and ground state.", "r²SCAN can give a metal moments that are too large, or that the real one lacks, and can choose the wrong order."], "caution": "The crystal's structure or ground state is in some doubt; see the notes after the results.", "structure": {"cell": {"a": 2.602, "b": 3.61, "c": 12.872}, "sites": [["Ni", "2a", 0, 0, 0], ["Ni", "4i", 0, 0, 0.2006], ["Rh", "4i", 0, 0, 0.3968]], "relaxed_in": "r²SCAN", "starting_structure": "a calculated one from the Alexandria database"}, "values": {"log_moment_slope_with_log_volume": 0.95, "hydrostatic_bulk_modulus_GPa": 227}, "ground_state": {"method": "r²SCAN", "program": "dft", "energy_above_hull_meV_per_atom": 18, "magnetic_order": "ferromagnetic"}, "notes_on_the_results": {"notes": ["With 2% less and more volume (steps of 0.02 in ln V), and the shape and atoms relaxed, in the same magnetic order, the pressure changes by +4.76 and −4.31 GPa, which is a bulk modulus of 227 GPa. Each 1% of volume changes a by 0.35%, b by 0.36% and c by 0.29%.", "The integral of the spin density's size, which is 1.03 μB per atom, changes by −1.93% when squeezed and by +1.87% when stretched, so d ln m/d ln V is 0.95. The net moment changes by −0.071 and +0.069 μB per formula unit.", "The remaining notes are on the crystal's structure and ground state.", "The ground state leaves out spin–orbit coupling, which is strong on Rh, and can change or remove the moments, and with them the order and any gap."]}, "run_times": {"this_property": ["r²SCAN relaxation in a fixed cell, 8 runs (5 atoms, 1,620 k-points, spin-polarised): from 15 s (2 steps) to 26 s (3 steps) on 16 vCPUs (AMD EPYC), summing to 2.8 min."]}}